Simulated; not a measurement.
{"formula": "MgAl7", "space_group": "Fm-3m", "property": "optical response and colour of a metal", "method": {"name": "r²SCAN", "program": "dft", "known_error": "In our tests on 21 metals, its reflectance near 633 nm missed the measured one by 4 percentage points in the median, but by 19 to 28 in copper, TiN and AuAl₂, and in an earlier test by 38 in VN."}, "notes": ["The spectrum is that of independent particles, without local fields or spin–orbit coupling. The free electrons' damping isn't calculated, but taken as 0.1 eV. The transitions between bands are smeared by 0.1 eV, and their lifetimes, which would smooth peaks and dips, are left out.", "A reflectance is a flat surface's at normal incidence, and the colour is that of its mirror reflection in daylight. They and ε are means over polarisations. The film is free-standing and has that mean ε, and the sunlight is AM1.5G. The sphere is far smaller than the wavelength, and a value for a range is a mean over photon energy. The dip is the lowest clear local minimum from 390 to 750 nm, and its place is only rough.", "The lowest plasmon is taken as the first energy at which ε₁ rises through zero with an ε₂ under 2, or under 5 if that zero is sharp. The strongest peak of energy loss can lie far higher. Over 8 eV ε₁ often grazes zero, so the plasmon can be many eV wide, and another zero could have counted. Its energy hasn't been tested against measurement."], "structure": {"cell": {"a": 8.095}, "sites": [["Mg", "4a", 0, 0, 0], ["Al", "4b", 0.5, 0.5, 0.5], ["Al", "24d", 0, 0.25, 0.25]], "relaxed_in": "r²SCAN", "starting_structure": "a calculated one from the Alexandria database"}, "values": {"unscreened_plasma_energy_of_free_electrons_eV": 10.03, "lowest_plasmon_eV": 15.51, "interband_onset_eV": null, "reflectance_percent": {"450 nm": 89, "550 nm": 89, "633 nm": 85, "650 nm": 83}, "permittivity_at_633_nm": {"ε1": -54, "ε2": 44}, "dip_in_reflectance": {"wavelength_nm": 700, "reflectance_percent": 76}, "interband_ε2": {"0.5 eV": 110, "0.75 eV": 88, "1 eV": 82, "1.25 eV": 37, "1.5 eV": 29, "2 eV": 37, "3 eV": 7.5, "5 eV": 1.4}, "plasmonic_quality_−ε1/ε2_at_633_nm": 1.2, "colour_CIELAB": {"L*": 95, "a*": -1, "b*": 0, "C*": 2}, "sunlight_absorbed_by_an_opaque_piece_percent": 12, "daylight_through_a_10_nm_film_percent": 7, "absorption_of_a_small_sphere_in_water_um2_per_um3": {"400 to 700 nm": 3.2, "700 to 1350 nm": 1.2}, "mean_interband_ε2_from_800_to_2500_nm": 65}, "ground_state": {"method": "r²SCAN", "program": "dft", "energy_above_hull_meV_per_atom": 20, "magnetic_order": "none"}, "notes_on_the_results": {"notes": ["With the transitions between bands, the lowest plasmon lies at 15.51 eV, where the mean ε₁ rises through zero and ε₂, with the free electrons' part, is 0.04.", "Up to 8 eV, the mean ε₂ of the transitions between bands has a local peak of 54 at 1.9 eV. It is already over 1 at 0.3 eV, the lowest energy that is looked at, so no onset is given. A clear window, in which it stays under 1 just above the plasmon, is looked for only where the plasmon lies under 5 eV.", "Between 0.5 and 5 eV, a small sphere of it in water absorbs with its most prominent peak at 1.72 eV, where its cross-section for each volume is 3.7 μm² per μm³ and ε is −26 + 35i. By 5 eV that cross-section has risen further, to 28. The sphere's plasmon needs ε₁ near −3.5 and a small ε₂."]}, "run_times": {"this_property": ["r²SCAN single point with independent-particle optics (8 atoms, 432 k-points, 40 empty bands, k·p interpolation between the k-points): 54 s on 4 vCPUs (Intel Xeon 6975P-C)."]}}